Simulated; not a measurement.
{"formula": "MgInGa2", "space_group": "Pmmn", "property": "optical response and colour of a metal", "method": {"name": "r²SCAN", "program": "dft", "known_error": "In our tests on 21 metals, its reflectance near 633 nm missed the measured one by 4 percentage points in the median, but by 19 to 28 in copper, TiN and AuAl₂, and in an earlier test by 38 in VN."}, "notes": ["The spectrum is that of independent particles, without local fields or spin–orbit coupling. The free electrons' damping isn't calculated, but taken as 0.1 eV. The transitions between bands are smeared by 0.1 eV, and their lifetimes, which would smooth peaks and dips, are left out.", "A reflectance is a flat surface's at normal incidence, and the colour is that of its mirror reflection in daylight. They and ε are means over polarisations. The film is free-standing and has that mean ε, and the sunlight is AM1.5G. The sphere is far smaller than the wavelength, and a value for a range is a mean over photon energy. The dip is the lowest clear local minimum from 390 to 750 nm, and its place is only rough.", "The lowest plasmon is taken as the first energy at which ε₁ rises through zero with an ε₂ under 2, or under 5 if that zero is sharp. The strongest peak of energy loss can lie far higher. Over 8 eV ε₁ often grazes zero, so the plasmon can be many eV wide, and another zero could have counted. Its energy hasn't been tested against measurement."], "structure": {"origin_choice": 2, "cell": {"a": 3.135, "b": 4.055, "c": 12.848}, "sites": [["Mg", "2a", 0.25, 0.25, 0.1718], ["In", "2a", 0.25, 0.25, 0.4181], ["Ga", "2a", 0.25, 0.25, 0.7181], ["Ga", "2a", 0.25, 0.25, 0.9462]], "relaxed_in": "r²SCAN", "starting_structure": "a calculated one from the Alexandria database"}, "values": {"unscreened_plasma_energy_of_free_electrons_eV": 8.49, "least_unscreened_plasma_energy_over_polarisations_eV": 7.77, "polarisation_of_plasmon_and_onset": "along a", "lowest_plasmon_eV": 12.5, "interband_onset_eV": null, "reflectance_percent": {"450 nm": 88, "550 nm": 87, "633 nm": 85, "650 nm": 85}, "permittivity_at_633_nm": {"ε1": -40, "ε2": 26}, "dip_in_reflectance": {"wavelength_nm": 740, "reflectance_percent": 84}, "interband_ε2": {"0.5 eV": 177, "0.75 eV": 104, "1 eV": 70, "1.25 eV": 50, "1.5 eV": 33, "2 eV": 24, "3 eV": 6.6, "5 eV": 1.3}, "plasmonic_quality_−ε1/ε2_at_633_nm": 1.5, "colour_CIELAB": {"L*": 95, "a*": -1, "b*": -1, "C*": 1}, "sunlight_absorbed_by_an_opaque_piece_percent": 13, "daylight_through_a_10_nm_film_percent": 11, "width_of_hyperbolic_range_eV": 0.0, "absorption_of_a_small_sphere_in_water_um2_per_um3": {"400 to 700 nm": 4.0, "700 to 1350 nm": 1.3}, "mean_interband_ε2_from_800_to_2500_nm": 78}, "ground_state": {"method": "r²SCAN", "program": "dft", "energy_above_hull_meV_per_atom": 109, "magnetic_order": "none"}, "notes_on_the_results": {"notes": ["The free electrons' plasma energy is 8.49 eV (9.1 along a, 8.5 along b and 7.8 along c). The plasmon is given for light polarised along a, where the crystal conducts best. With the transitions between bands, the lowest plasmon lies at 12.50 eV, where that polarisation's ε₁ rises through zero and ε₂, with the free electrons' part, is 0.06.", "For light polarised along a, the ε₂ of the transitions between bands is already over 1 at 0.3 eV, the lowest energy that is looked at, so no onset is given. A clear window, in which it stays under 1 just above the plasmon, is looked for only where the plasmon lies under 5 eV.", "At 633 nm, by axis, ε is −46 + 19i along a, −31 + 37i along b and −43 + 23i along c. Depending on the polarisation, it reflects 90% along a, 79% along b and 87% along c, a contrast of 11 points.", "The absorption of a small sphere of it in water has no strong, clear peak between 0.5 and 5 eV, but rises to 53 μm² per μm³ by 5 eV. The sphere's plasmon needs ε₁ near −3.5 and a small ε₂."]}, "run_times": {"this_property": ["r²SCAN single point with independent-particle optics (8 atoms, 378 k-points, 189-point k-mesh for the optics, 102 bands, k·p interpolation between the k-points): 2.8 min on 4 vCPUs (Intel Xeon)."]}}